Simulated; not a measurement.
{"formula": "Li2AgSb", "space_group": "F-43m", "property": "relaxed structure and formation energy", "method": {"name": "r²SCAN", "program": "dft", "known_error": "On compounds other than oxides and halides in our tests, it missed measured formation enthalpies by 0.06 eV per atom and volumes by 1.6% on average. Its competing phases and elements may have used one too. Put on one zero, their energies agreed within 0.13 meV per atom in nine of ten, but about one magnetic run in fifty ended in another state."}, "notes": ["A learned potential took the relaxation's first steps, and DFT finished it. No distortion of lower symmetry was looked for, except any that an order of spins or orbitals brings, so the crystal may be unstable against one.", "The values with spin–orbit coupling rest on a further run, with no atom moved. All the others leave it out.", "The hull is built from a list of measured and predicted phases of these elements, in the same method. Most of those were relaxed by a learned potential and then loosely by DFT, which in a few left the potential's cell as it was.", "In our tests the cohesive energies of 22 transition metals missed by 0.4 eV per atom on average, and a compound carries its elements' errors in proportion.", "A label such as Li1 counts that element's sites, in the structure's order.", "The formation energy is relative to bcc Li, fcc Ag and rhombohedral Sb.", "With spin–orbit coupling a gap in r²SCAN is usually too narrow, so it needn't be nearer the real one than the gap without."], "caution": "Some of these results are doubtful; see the notes after them.", "structure": {"cell": {"a": 6.615}, "sites": [["Li", "4a", 0, 0, 0], ["Li", "4c", 0.25, 0.25, 0.25], ["Ag", "4b", 0.5, 0.5, 0.5], ["Sb", "4d", 0.75, 0.75, 0.75]], "relaxed_in": "r²SCAN", "before_relaxation": {"source": "a measured one from the Crystallography Open Database", "space_group": "F-43m", "cell": {"a": 6.583}, "sites": [["Li", "4a", 0, 0, 0], ["Li", "4c", 0.25, 0.25, 0.25], ["Ag", "4b", 0.5, 0.5, 0.5], ["Sb", "4d", 0.75, 0.75, 0.75]]}}, "values": {"formation_energy_eV_per_atom": -0.505, "energy_above_hull_meV_per_atom": 0, "cohesive_energy_eV_per_atom": 2.65, "band_gap_eV": 0.66, "gap_is_direct": true, "least_direct_gap_eV": 0.66, "density_g_per_cm3": 5.59, "volume_Å3_per_atom": 18.09, "magnetic_order": "none", "formation_energy_with_spin_orbit_eV_per_atom": -0.504, "band_gap_with_spin_orbit_eV": 0.5, "least_direct_gap_with_spin_orbit_eV": 0.5, "dimensions_of_bonding": 3, "is_polar": false, "nearest_neighbours_Å": {"Li–Ag": 2.86, "Li–Sb": 2.86}, "neighbours": {"Li1": "4 Sb at 2.86 Å, 4 Li at 2.86 Å and 6 Ag at 3.31 Å", "Li2": "4 Ag at 2.86 Å, 4 Li at 2.86 Å and 6 Sb at 3.31 Å", "Ag": "10 Li (4 at 2.86 and 6 at 3.31 Å) and 4 Sb at 2.86 Å", "Sb": "10 Li (4 at 2.86 and 6 at 3.31 Å) and 4 Ag at 2.86 Å"}, "lowest_mixture_of_other_formulas": [{"formula": "Li2Sb", "space_group": "P-62c", "share_of_atoms": 0.75, "formation_energy_eV_per_atom": -0.666, "structure_is_from": "the Materials Project"}, {"formula": "Ag", "share_of_atoms": 0.25}], "energy_above_that_mixture_meV_per_atom": -6}, "measured": ["Measured at an unlisted temperature: a = 6.583 Å (Zeitschrift für Metallkunde 59, 47, 1968; COD 1509445). The relaxed volume is 1.5% larger.", "Measured: volume 17.83 Å³/atom (diffraction)."], "notes_on_the_results": {"notes": ["With a gap as narrow as this crystal's, r²SCAN can put the wrong valley lowest, as it does in Ge.", "Learned potentials relaxed some other structures of this formula and put them higher, and DFT didn't calculate them, so one may still be lower. The nearest is in space group Cmcm, and is estimated to lie about 45 meV per atom higher.", "The relaxed crystal is itself among the listed phases, one from the Materials Project, and the Materials Project or the COD lists a sample in its space group.", "No moments survive from a start with parallel spins.", "The band gap is direct, at Γ.", "Without spin–orbit coupling, a narrow gap in r²SCAN of a compound of Sb, Te, Hg or Tl can be too wide as well as too narrow."]}, "run_times": {"relaxation_and_ground_state": ["r²SCAN single point, 3 runs (4 atoms): from 4 s (6×6×6 k-mesh) to 6 s (8×8×8 k-mesh) on 4 vCPUs (AMD EPYC), summing to 16 s.", "r²SCAN relaxation (4 atoms, 6×6×6 k-mesh, 2 steps): 4 s on 4 vCPUs (AMD EPYC).", "r²SCAN single point with band energies, 4 runs (4 atoms, 7×7×7 k-mesh): from 4 s (bands at 9 k-points) to 8 s (bands at 72 k-points) on 4 vCPUs (AMD EPYC), summing to 22 s.", "r²SCAN+SOC single point with band energies, 2 runs (4 atoms, 6×6×6 k-mesh): 5 s (with a search for the band edges over many further k-points) and 6 s (bands at 7 k-points) on 4 vCPUs (AMD EPYC).", "Together these used 3.5 vCPU-minutes."]}}